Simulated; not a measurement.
{"what": "The passage of one Au atom through graphene with a six-atom hole (one ring) whose 6 rim atoms each carry one F.", "series": ["Metals through graphene with a six-atom hole (one ring) whose 6 rim atoms each carry one F (the metal changes)", "Au through openings in graphene (the opening changes)"], "method": "Plane-wave PAW DFT in our DFT code, with a smooth cutoff about 570 eV, Gaussian smearing of 0.05 eV, a dipole correction and a search for lower electronic states at each minimum and top. Structures, and every value that names no other method, are from r²SCAN+rVV10 on a shifted 2×2 k-mesh, at its own lattice constant. The values of HSE06+rVV10, rev-vdW-DF2, RPBE are single points at those structures, and not their own minima or saddles. HSE06's rVV10 has our DFT code's own fitted damping. RPBE has no dispersion. Each value under energies includes the change that r²SCAN+rVV10 gave on a shifted 4×4 k-mesh. The periodic cell is neutral, with one guest, and the sheet free-standing, with no substrate, metal film or field. Energies are static, with no zero-point or thermal terms, and with collinear spin and no spin–orbit coupling.", "search": "The learned potential PET-MAD-S 1.6 proposed the structures: it dropped the atom on up to ten spots of each face (or of one, where they're alike) and put it at 16 random places in the sheet, all within 2.3 Å of the defect's middle, and relaxed 5 ways through, of which 2 had their minima relaxed in DFT. The minima and tops given here were then relaxed in r²SCAN+rVV10, with every atom free and the cell fixed, the tops by a climbing elastic band. The atom was also dropped into the widest channel in r²SCAN+rVV10 itself. The path is the lowest over all those hops, which may be joined through copies by symmetry. Hops that looked far lower than the highest weren't climbed. No path was tried on which the atom stays behind in place of one of the sheet's, so a lower route may exist.", "lab_check": "The barriers are unchecked, as we found no measured one for a metal's passage through a known opening. Against related measurements, mostly on supported sheets or bulk crystals, r²SCAN+rVV10 missed two of our marks. Taking a top under the free atom's energy plus 0.3 eV as passable, it gave 4 of 5 reported outcomes (3 of them inferred with DFT's help), but not the only one that was blocked, Au at bilayer silica. For K on graphene it gave a binding 46% (0.46 eV) stronger, and a height just over 7% lower, than those on graphite, against marks of 25% and 7%. It met our marks on 6 bond lengths in graphene's holes (1.2% off on average; 4 are EXAFS fits of N-doped carbon powders) and on adatoms' sites and magnetism (5 of 6 right, but not Co's site).", "known_errors": "The search can miss a lower path or minimum. A second one, with other random starts and twice the effort, moved 5 of 58 random cases' barriers by over 0.1 eV: one down by 0.4 eV (53%), and four up by 8 to 14%. Another learned potential led DFT to a barrier over 0.1 eV lower in 2 of 27 (by 4 to 5%), and to such a deeper minimum in 1 of 28 (by 7% of its binding). Cells about twice as large moved 10 barriers by 0.05 eV on average (1.5% of their mean, but 45% of the smallest), and their binding energies by up to 7%, though the cases that depend most on the k-mesh weren't among them. In 4 cases VASP, on the same structures, differed by up to 0.02 eV in the barrier (at most 8%) and up to 0.13 eV in the binding energy (29% of that one).", "definitions": "A minimum counts if the guest has pulled none of the sheet's atoms from its place and lies within 3.1 Å of the defect's axis, or else only where no other was found. A landing is the lowest such one that an atom dropped from that side relaxed into, which can lie within the sheet, or at which the proposed paths stopped at over 0.5 Å from the middle on that side, if the way from there has the same top. A barrier is the path's top over that landing, so it leaves out the energy to get away again afterwards. The binding energy is the free atom's and the empty sheet's, less that of the deepest minimum that counts, which needn't lie on the path. A height is over the sheet's middle plane, as that lies about the atom. The solid metal is fcc Au.", "empty_sheet": {"cell": "C66F6", "unstrained_lattice_constant_A": 2.455, "faces_are_alike": true, "widest_straight_channel_radius_to_the_nuclei_A": 1.74, "buckling_A": 0.48, "cell_moment_muB": {"r²SCAN+rVV10": 0.0, "HSE06+rVV10": 0.0, "rev-vdW-DF2": 0.0, "RPBE": 0.0}, "work_function_of_the_upper_face_eV": 4.32, "about": "This is the lowest form that was found from starts near the plain cut. One whose atoms have hopped to other sites could be lower.", "largest_move_as_the_opening_relaxed_A": 0.26}, "free_atom_moment_muB": {"r²SCAN+rVV10": 1.0, "HSE06+rVV10": 1.0, "rev-vdW-DF2": 1.0, "RPBE": 1.0}, "energies": {"barrier_from_above_eV": {"r²SCAN+rVV10": 1.78, "HSE06+rVV10": 1.96, "rev-vdW-DF2": 1.79, "RPBE": 1.86}, "binding_energy_eV": {"r²SCAN+rVV10": 0.58, "HSE06+rVV10": 0.26, "rev-vdW-DF2": 0.42, "RPBE": -0.24}, "top_over_the_free_atom_eV": {"r²SCAN+rVV10": 1.2, "HSE06+rVV10": 1.7, "rev-vdW-DF2": 1.37, "RPBE": 2.1}, "deepest_minimum_over_the_solid_metal_eV": {"r²SCAN+rVV10": 3.24}, "top_over_the_solid_metal_eV": {"r²SCAN+rVV10": 5.02}, "deepest_minimum_over_an_adatom_on_the_perfect_sheet_eV": {"r²SCAN+rVV10": -0.07, "HSE06+rVV10": 0.04, "rev-vdW-DF2": -0.04, "RPBE": 0.03}, "top_over_an_adatom_on_the_perfect_sheet_eV": {"r²SCAN+rVV10": 1.71, "HSE06+rVV10": 2.0, "rev-vdW-DF2": 1.74, "RPBE": 1.89}}, "agreement": {"barrier_from_above": "The 4 functionals span 0.18 eV (10% of r²SCAN+rVV10's value), and agree on the sign.", "binding_energy": "The 4 functionals span 0.82 eV (141% of r²SCAN+rVV10's value), and differ in sign.", "top_over_the_free_atom": "The 4 functionals span 0.90 eV (75% of r²SCAN+rVV10's value), and agree on the sign."}, "rates": {"about": "log₁₀ of the passages a second of an atom at the upper landing, by Arrhenius's law with an assumed, and not calculated, attempt frequency of 10¹³ per second. It leaves out getting away on the far side, and the atom's leaving by easier ways.", "at_100_C": {"r²SCAN+rVV10": -11.0, "HSE06+rVV10": -13.5, "rev-vdW-DF2": -11.2, "RPBE": -12.1, "spread_in_decades": 2.4}, "at_400_C": {"r²SCAN+rVV10": -0.3, "HSE06+rVV10": -1.7, "rev-vdW-DF2": -0.4, "RPBE": -0.9, "spread_in_decades": 1.3}}, "landing_from_above": {"height_A": 2.18, "nearest_neighbours_A": {"C": [2.15]}, "guest_hirshfeld_moment_muB": 0.53, "guest_bader_charge_e": -0.02, "largest_move_of_a_sheet_atom_A": 0.6, "cell_moment_muB": {"r²SCAN+rVV10": 1.0, "HSE06+rVV10": 1.0, "rev-vdW-DF2": 1.0, "RPBE": 1.0}, "work_function_of_the_upper_face_eV": 4.49}, "top_of_the_path": {"height_A": -0.12, "nearest_neighbours_A": {"C": [1.97]}, "guest_hirshfeld_moment_muB": 0.04, "guest_bader_charge_e": 0.28, "largest_move_of_a_sheet_atom_A": 2.96, "cell_moment_muB": {"r²SCAN+rVV10": 1.0, "HSE06+rVV10": 1.0, "rev-vdW-DF2": 0.99, "RPBE": 1.0}, "work_function_of_the_upper_face_eV": 4.45, "energy_of_bending_the_sheet_alone_eV": 3.84}, "lower_minimum_with_an_atom_of_the_sheet_out_of_its_place": {"under_the_deepest_that_counts_eV": 0.6, "height_A": -1.51, "from_the_axis_A": 1.64, "nearest_neighbours_A": {"C": [1.94], "F": [1.95]}, "sheet_bonds_opened": ["C–F from 1.33 to 3.89 Å"]}, "path": {"about": "From above to below, in r²SCAN+rVV10, without the finer mesh. Energies count from the landing from above, and the images' include the smearing's entropy.", "steps": [{"minimum_eV": 0.0, "height_A": 2.18, "nearest_neighbours_A": {"C": [2.15]}}, {"hop": "a copy of another by symmetry", "top_eV": 0.95, "images_height_A": [2.18, 2.19, 2.21, 2.22, 2.21, 2.28], "images_eV": [0.0, 0.09, 0.47, 0.95, 0.56, 0.43], "images_cell_moment_muB": [1.0, 1.0, 1.0, 1.0, 1.0, 1.0]}, {"minimum_eV": 0.43, "height_A": 2.28, "nearest_neighbours_A": {"C": [2.38]}}, {"hop": "climbed", "top_eV": 0.74, "images_height_A": [2.28, 2.49, 2.55, 2.51, 2.42, 2.35, 2.19, 2.25, 2.31], "images_eV": [0.43, 0.45, 0.45, 0.31, 0.55, 0.74, 0.58, 0.41, 0.34], "images_cell_moment_muB": [1.0, 1.0, 1.0, 1.0, 1.0, 1.0, 1.0, 1.0, 1.0], "its_dips_relaxed": [{"minimum_eV": 0.31, "height_A": 2.51, "nearest_neighbours_A": {"C": [2.16]}}]}, {"minimum_eV": 0.34, "height_A": 2.31, "nearest_neighbours_A": {"C": [2.13]}}, {"hop": "climbed", "top_eV": 1.8, "images_height_A": [2.31, 1.56, 0.45, -0.12, -0.49, -0.47, -0.4], "images_eV": [0.34, 0.73, 1.18, 1.8, 1.55, 1.45, 1.42], "images_cell_moment_muB": [1.0, 1.0, 1.0, 1.0, 1.0, 0.0, 0.0]}, {"minimum_eV": 1.42, "height_A": -0.4, "nearest_neighbours_A": {"C": [2.03, 2.1]}}, {"hop": "climbed", "top_eV": 1.79, "images_height_A": [-0.4, -0.26, -1.39, -2.09, -2.22, -2.21, -2.2, -2.21, -2.28], "images_eV": [1.42, 1.79, 1.78, 1.37, 0.77, 0.72, 0.66, 0.6, 0.43], "images_cell_moment_muB": [0.0, 1.0, 1.0, 1.0, 1.0, 1.0, 1.0, 1.0, 1.0]}, {"minimum_eV": 0.43, "height_A": -2.28, "nearest_neighbours_A": {"C": [2.38]}}, {"hop": "climbed", "top_eV": 0.95, "images_height_A": [-2.28, -2.21, -2.22, -2.21, -2.19, -2.18], "images_eV": [0.43, 0.56, 0.95, 0.47, 0.09, 0.0], "images_cell_moment_muB": [1.0, 1.0, 1.0, 1.0, 1.0, 1.0]}, {"minimum_eV": 0.0, "height_A": -2.18, "nearest_neighbours_A": {"C": [2.15]}}], "crosses_this_far_from_the_axis_A": 1.0, "higher_paths_tops_eV": [2.19]}, "structures": {"about": "Cartesian positions in Å, from r²SCAN+rVV10, of the guest and of 24 of the sheet's atoms about its way.", "cell": [[14.728, 0.0, 0.0], [-7.364, 12.755, 0.0], [0.0, 0.0, 14.0]], "empty": ["C -1.23 3.56 0.01", "C 0.00 2.94 0.24", "C 2.47 -2.84 0.01", "C 2.54 -1.47 0.24", "C 2.54 1.47 -0.24", "C 3.69 0.72 -0.01", "C 1.23 3.56 0.01", "C 2.47 2.84 -0.01", "C 3.69 -0.72 0.01", "C -3.69 0.72 -0.01", "C -2.47 -2.84 0.01", "C -1.23 -3.56 -0.01", "C -3.69 -0.72 0.01", "C -2.54 -1.47 0.24", "C -2.54 1.47 -0.24", "C -2.47 2.84 -0.01", "C 0.00 -2.94 -0.24", "C 1.23 -3.56 -0.01", "F -1.50 -0.87 0.82", "F -1.50 0.87 -0.82", "F 0.00 1.74 0.82", "F 1.50 0.87 -0.82", "F 1.50 -0.87 0.82", "F 0.00 -1.74 -0.82"], "landing_from_above": ["Au -2.30 1.32 2.50", "C -1.22 3.57 0.20", "C 0.04 2.97 0.38", "C 2.46 -2.84 -0.05", "C 2.55 -1.47 0.20", "C 2.53 1.47 -0.26", "C 3.68 0.72 -0.07", "C 1.23 3.58 0.01", "C 2.47 2.85 -0.05", "C 3.69 -0.71 -0.05", "C -3.72 0.69 0.29", "C -2.48 -2.86 0.01", "C -1.23 -3.56 -0.06", "C -3.70 -0.73 0.20", "C -2.55 -1.52 0.37", "C -2.49 1.44 0.35", "C -2.46 2.87 0.29", "C -0.01 -2.93 -0.27", "C 1.22 -3.55 -0.07", "F -1.50 -1.03 1.02", "F -1.49 0.86 -0.37", "F 0.14 1.81 1.02", "F 1.45 0.87 -0.78", "F 1.52 -0.88 0.82", "F -0.03 -1.70 -0.78"], "top_of_the_path": ["Au -0.78 0.57 -0.48", "C -1.24 3.53 0.25", "C 0.02 2.93 0.58", "C 2.48 -2.86 0.15", "C 2.55 -1.51 0.48", "C 2.59 1.47 0.17", "C 3.73 0.70 0.36", "C 1.24 3.55 0.31", "C 2.49 2.84 0.33", "C 3.71 -0.74 0.34", "C -3.72 0.69 -0.50", "C -2.47 -2.87 -0.58", "C -1.21 -3.58 -0.45", "C -3.74 -0.72 -0.60", "C -2.66 -1.56 -1.04", "C -2.49 1.51 -0.72", "C -2.45 2.84 -0.02", "C 0.05 -2.97 -0.44", "C 1.24 -3.58 -0.05", "F -1.93 -1.17 -2.10", "F -2.55 1.90 -2.12", "F 0.07 1.96 1.53", "F 1.56 0.83 -0.43", "F 1.47 -0.96 1.05", "F 0.17 -1.71 -0.88"]}, "run_times": ["relaxation with r²SCAN+rVV10 in our DFT code (2 atoms): 4 s on 8 vCPUs (AMD EPYC).", "starting structures, relaxed by the learned potential PET-MAD-S 1.6 (72 atoms): 56 s on 4 vCPUs (AMD EPYC).", "r²SCAN+rVV10 relaxations in our DFT code, with searches for lower electronic states, 30 runs (72 to 73 atoms): 156 to 466 s each on 16 vCPUs (AMD EPYC, Intel Xeon).", "a search for resting places and paths, by the learned potential PET-MAD-S 1.6 (73 atoms): 2,740 s on 8 vCPUs (AMD EPYC).", "r²SCAN+rVV10 climbing elastic band in our DFT code, with a search for lower electronic states at its top, 10 runs (73 atoms): 759 to 3,303 s each on 16 vCPUs (AMD EPYC, Intel Xeon).", "single points in our DFT code, with searches for lower electronic states, by r²SCAN+rVV10, rev-vdW-DF2, RPBE, 4 runs (1 to 73 atoms): 49 to 598 s each on 16 vCPUs (AMD EPYC).", "HSE06+rVV10 single point in our DFT code, started from r²SCAN+rVV10's, with searches for lower electronic states, 3 runs (1 to 73 atoms): 19 to 55 s each on one H200.", "single points in our DFT code, with searches for lower electronic states, by r²SCAN+rVV10 (72 atoms): 279 s on 16 vCPUs (AMD EPYC).", "HSE06+rVV10 single point in our DFT code, started from r²SCAN+rVV10's, with searches for lower electronic states (72 atoms): 44 s on one H100.", "r²SCAN+rVV10 relaxation of the solid metal in our DFT code (1 atoms): 13 s on 8 vCPUs (AMD EPYC)."]}